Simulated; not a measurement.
{"formula": "Cu(CH4ON2)(H2PO2)2", "space_group": "C2/c", "property": "a calculation that gave no result", "of": {"calculation": "magnetocrystalline anisotropy", "settings": {"functional": "r2SCAN", "self-consistent": false}}, "method": {"name": "magnetocrystalline anisotropy, for the crystal as relaxed in r²SCAN+rVV10", "program": "dft"}, "notes": ["The remaining notes are on the crystal's structure and ground state.", "r²SCAN binds monovalent Cu in oxides too weakly against divalent Cu and the metal, by about 0.1 eV for each Cu atom in our test against measurement. So it makes Cu₂O unstable against CuO and Cu, though the real one is stable.", "Without a U, the gap in r²SCAN+rVV10 of a compound with moments on an open d shell can be several times too narrow.", "r²SCAN+rVV10 can choose the wrong magnetic order, or give one to a crystal that really has none."], "caution": "The crystal's structure or ground state is in some doubt; see the notes after the results.", "structure": {"cell": {"a": 11.878, "b": 7.375, "c": 8.174, "beta": 99.43}, "sites": [["N", "8f", 0.074, 0.4275, 0.3619], ["H", "8f", 0.0652, 0.4368, 0.8785], ["H", "8f", 0.1142, 0.3526, 0.4581], ["H", "8f", 0.2235, 0.0483, 0.3421], ["H", "8f", 0.2263, 0.2589, 0.1704], ["Cu", "4a", 0, 0, 0], ["C", "4e", 0, 0.3344, 0.25], ["P", "8f", 0.1795, 0.1245, 0.7963], ["O", "4e", 0, 0.1635, 0.25], ["O", "8f", 0.0973, 0.1784, 0.913], ["O", "8f", 0.1361, 0.1337, 0.6109]], "relaxed_in": "r²SCAN+rVV10", "starting_structure": "a measured one from the Crystallography Open Database"}, "ground_state": {"method": "r²SCAN+rVV10", "program": "dft", "energy_above_hull_meV_per_atom": 246, "magnetic_order": "ferromagnetic", "kind_of_order_is_decided_in_this_method": false}, "notes_on_the_results": {"notes": ["The anisotropy is not settled, since second variation couldn't be solved, and self-consistent runs alone aren't made for an order of so low a symmetry. The finest k-mesh has 30 points, with a smearing of 0.05 eV.", "The remaining notes are on the crystal's structure and ground state.", "Its volume ends 5% smaller than in the measured structure from which it began. The calculation leaves out thermal and zero-point expansion.", "The magnetic order is undecided, since the lowest states are too close to rank with confidence.", "The gap depends on the order: in r²SCAN+rVV10 and on the same k-points, another state, with opposed spins and no net moment, has a gap that is 0.21 eV wider."]}, "run_times": {"this_calculation": ["r²SCAN single point with force-theorem magnetic anisotropy, stopped by an error (38 atoms, 30 k-points, spin-polarised): 38 s on 16 vCPUs (AMD EPYC).", "r²SCAN single point (38 atoms, 30 k-points, spin-polarised): 20 s on 16 vCPUs (AMD EPYC).", "pymatgen, Ewald sums of magnetic dipoles: 2 s on 4 vCPUs (AMD EPYC).", "Together these used 16 vCPU-minutes."]}}